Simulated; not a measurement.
{"formula": "CeUPo4", "space_group": "Imm2", "property": "magnetic ground state among collinear orders", "method": {"name": "r²SCAN+rVV10", "program": "dft", "known_error": "On compounds of Ce, Yb and the actinides in our tests, it told rightly whether a magnet has a net moment or is an antiferromagnet in 29 of 41, and gave moments to 30 of 43 that have no magnetic order."}, "notes": ["The moments are spins alone, and a site's is that within a sphere whose radius is about 0.4 of its atom's shortest bond.", "A label such as Po2 counts that element's sites, in the structure's order.", "The values with spin–orbit coupling rest on a further run, with no atom moved and the spins started along c. All the others leave it out. A small change in Ce's spin doesn't show that the coupling matters little.", "Nearly all the compounds of Po from which the hull is built are copies of like elements' compounds, so a missing competing phase is likelier than usual.", "r²SCAN leaves the 4f electron of trivalent Ce at the Fermi level, which can make an insulator a metal. A partly filled 4f shell has several states in r²SCAN, and a calculation can end in one that is up to 0.1 eV per atom above the lowest.", "A partly filled 5f shell has several states in r²SCAN, and a calculation can end in one that is up to 0.1 eV per atom above the lowest, with another gap and another ranking of the magnetic orders. In our tests, r²SCAN's volumes for metals with moments on uranium ran from 4% too small to 7% too large.", "The moments on uranium are the spins alone, without the orbital moment, which opposes the spin and is usually as large or larger. The real moments on uranium, and their order, may be quite different, and in many such metals they vanish.", "DFT can miss strong correlation in the 5f bands of uranium, so the real states at the Fermi level may be quite different.", "r²SCAN+rVV10 can give a metal moments that are too large, or that the real one lacks, and can choose the wrong order.", "The moment on Ce is the spin alone, without the orbital moment, which opposes the spin and is usually larger."], "caution": "Some of these results are doubtful; see the notes after them.", "structure": {"cell": {"a": 4.41, "b": 6.386, "c": 14.802}, "sites": [["Ce", "2a", 0, 0, 0], ["U", "2a", 0, 0, 0.2799], ["Po", "2b", 0, 0.5, 0.3415], ["Po", "2b", 0, 0.5, 0.9356], ["Po", "4d", 0, 0.2523, 0.6448]], "relaxed_in": "r²SCAN+rVV10", "starting_structure": "a guess, made by putting other elements into another crystal's structure, with its cell estimated from like compounds, by learned potentials and a fit to DFT's volumes"}, "values": {"magnetic_order": "antiferromagnetic", "kind_of_order_is_decided_in_this_method": false, "net_moment_μB_per_formula_unit": 0.0, "site_moments_μB": {"Ce": [1.01, -1.01], "U": [2.53, -2.53], "Po2": [0.07, -0.07], "Po3": [0.05, -0.05]}, "with_spin_orbit": {"sizes_of_spin_moments_μB": {"Ce": 1.04, "U": 2.42}}, "without_it_on_the_same_k_points": {"sizes_of_spin_moments_μB": {"Ce": 1.02, "U": 2.54}}, "list_of_orders_from_another_structure_or_filling": [{"order": "the ground state's order (spins opposed in none of the U–U pairs at 4.41 Å, all at 6.38 Å, none of the Ce–U pairs at 4.08 Å and half at 5.07 Å)", "energy_meV_per_magnetic_atom": -31}, {"order": "spins opposed in all of the U–U pairs at 4.41 Å, none at 6.38 Å, none of the Ce–U pairs at 4.08 Å and half at 5.07 Å", "energy_meV_per_magnetic_atom": -8.3}, {"order": "spins opposed in none of the U–U pairs at 4.41 Å, none at 6.38 Å, none of the Ce–U pairs at 4.08 Å and all at 5.07 Å", "energy_meV_per_magnetic_atom": -1.2}, {"order": "parallel spins", "energy_meV_per_magnetic_atom": 0}, {"order": "Ce opposed to U (spins opposed in none of the U–U pairs at 4.41 Å, none at 6.38 Å, all of the Ce–U pairs at 4.08 Å and all at 5.07 Å)", "energy_meV_per_magnetic_atom": 21}]}, "ground_state": {"method": "r²SCAN+rVV10", "program": "dft", "energy_above_hull_meV_per_atom": 16}, "notes_on_the_results": {"notes": ["By their coarse meshes of k-points, the list's energies can be several meV off.", "Two compounds that might be among its lowest competing phases, U₁₁Po₂₀ (structure by analogy, space group P4, with 31 atoms in its primitive cell) and Ce₁₀Po₁₉ (structure by analogy, space group P4_2/n, with 58 atoms in its primitive cell), went uncalculated, so the energy above the hull may be too low.", "The magnetic order is undecided, since the lowest states are too close to rank with confidence. One of them has a net moment of 3.4 μB per formula unit, and the values are for another. U spins are parallel out to 4.41 Å, and opposed in all of the U–U pairs at 6.39 Å and in all at 7.76 Å. Ce spins are parallel out to 4.41 Å, and opposed in all of the Ce–Ce pairs at 6.39 Å and in all at 7.76 Å. The spins form (011) layers 1.6 to 4.2 Å apart, two up and two down.", "This is the lowest state found from ten collinear starts. The list's distances and energies, per Ce or U atom, are from rougher runs with fewer k-points, on the structure to which parallel spins first relaxed. With the two compared states relaxed and with the full k-points, this state lies 2.3 meV per Ce or U atom below parallel spins. The list leaves out further states, from −24 up.", "Parallel spins gain 34 meV per Ce or U atom by a distortion that changes the crystal's symmetry, to which an opposed order led, and the comparison allows for that. Much of that gain may come from another filling of the f orbitals, and not from the atoms' moves.", "In its magnetic order, a distortion shifts atoms by up to 0.03 Å, which is averaged out in the structure that is given.", "The list is from before parallel spins gained 34 meV per Ce or U atom, so its differences hold much of that gain, and aren't couplings of the spins."]}}